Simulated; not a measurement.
{"formula": "Ag2CuPdCl6", "space_group": "P1", "property": "refractive index and optical absorption", "method": {"name": "r²SCAN+rVV10 by independent particles, moved to HSE06's gap, without excitons, local fields, phonons or spin–orbit coupling", "program": "dft", "known_error": "We have no test on magnets, and in our tests on 54 other crystals with direct gaps over 1.2 eV, it missed the refractive index measured below the gap by 3% on average."}, "notes": ["The onsets share the error of HSE06's gap. In our tests on 44 magnetic insulators of 3d metals, HSE06 missed the measured gap, mostly an edge of absorption, by 0.7 eV on average, and was usually too wide.", "The remaining notes are on the crystal's structure and ground state.", "r²SCAN binds monovalent Cu in halides too weakly against divalent Cu and the metal, by 0.3 to 0.5 eV for each Cu atom in our tests against measurement. So it makes the real CuCl, CuBr and CuI unstable, and halides with less Cu too stable.", "Without a U, the gap in r²SCAN+rVV10 of a compound with moments on an open d shell can be several times too narrow.", "r²SCAN+rVV10 can choose the wrong magnetic order, or give one to a crystal that really has none."], "caution": "Some of these results are doubtful; see the notes after them.", "values": {"refractive_index_at_long_wavelengths": 2.29, "electronic_permittivity": 5.24, "refractive_index_at_589_nm": 2.63, "refractive_index_at_589_nm_by_polarisation": {"at 43° from c": 2.18, "at 29° from b": 2.81, "at 60° from c": 2.85}, "birefringence_at_long_wavelengths": 0.396, "birefringence_at_589_nm": 0.675, "abbe_number": null, "onset_of_direct_absorption_at_1_per_μm_eV": 1.83, "onset_above_band_gap_eV": 0.01, "onset_of_direct_absorption_at_10_per_μm_eV": 1.89, "direct_absorption_at_589_nm_per_μm": 6.9, "efficiency_of_an_ideal_solar_cell_0.5_μm_thick_by_direct_absorption_percent": 26.4}, "structure": {"cell": {"a": 6.272, "b": 6.406, "c": 6.862, "alpha": 84.51, "beta": 68.26, "gamma": 61.13}, "sites": [["Ag", "1a", 0, 0, 0], ["Ag", "1a", 0.4255, 0.4106, 0.5051], ["Cu", "1a", 0.7972, 0.7293, 0.5408], ["Pd", "1a", 0.2982, 0.2198, 0.0529], ["Cl", "1a", 0.0433, 0.3895, 0.849], ["Cl", "1a", 0.1479, 0.7553, 0.3232], ["Cl", "1a", 0.4484, 0.6918, 0.7462], ["Cl", "1a", 0.5489, 0.0488, 0.2607], ["Cl", "1a", 0.6876, 0.0526, 0.7572], ["Cl", "1a", 0.9187, 0.3827, 0.3492]], "relaxed_in": "r²SCAN+rVV10", "starting_structure": "a calculated one from the Alexandria database"}, "ground_state": {"method": "r²SCAN+rVV10", "program": "dft", "energy_above_hull_meV_per_atom": 44, "magnetic_order": "antiferromagnetic", "kind_of_order_is_decided_in_this_method": false}, "notes_on_the_results": {"notes": ["Every transition is moved up by 1.25 eV, which makes the least direct gap 1.83 eV, as in HSE06. That is also its band gap, to within 0.02 eV.", "The transition across r²SCAN+rVV10's least direct gap is weak: its Kane energy 2|p|²/m is 0.02 eV, as a mean over polarisations. No transition at that point up to 3.0 eV higher has a mean Kane energy of 1 eV. But absorption is strong just above that gap, so the transition across the least direct gap doesn't describe the edge.", "The polarisations' onsets lie close together: their spread, from where one reaches 1 per μm to where all do, is 0.01 eV.", "Up to 9 eV, the mean ε₂, smoothed by 0.1 eV, has peaks of 2.6 at 2.0 eV, 4.7 at 2.9 eV, 3.1 at 4.2 eV and 2.4 at 6.1 eV.", "Light of 589 nm lies above the direct gap, so the index there is the real part of a complex one, which we haven't tested and which can change fast with the wavelength. The mean index doesn't rise from 656 nm to 486, where it is 3.04 and 2.57, so it has no Abbe number.", "Sunlight (AM1.5G) offers 19.1 mA/cm² above the band gap of 1.82 eV, of which a film 500 nm thick on a mirror, with no reflection at its front, absorbs 18.9. With only the radiative loss of a perfect absorber with that gap, a film's efficiency would be 26.4%. That is as uncertain as the absorption near the edge.", "The shift exceeds the gap that it corrects, so the strength of the absorption near the edge is uncertain. Where that absorption is strong, the index is uncertain too, even at long wavelengths. In a magnet one shift for all transitions is crude, and those within an ion's own shell, which colour many such crystals, are missing.", "The remaining notes are on the crystal's structure and ground state.", "The crystal's relaxation moved far from the starting structure.", "The magnetic order is undecided, since the lowest states are too close to rank with confidence.", "The gap depends on the order: in r²SCAN+rVV10 and on the same k-points, another state, with a net moment of 1.0 μB per formula unit, has a gap that is 0.07 eV narrower."]}, "run_times": {"this_property": ["HSE06 single point with band energies (20 atoms, 18 k-points, bands at 9 k-points, spin-polarised): 60 s on 16 vCPUs (AMD EPYC).", "r²SCAN+rVV10 single point with independent-particle optics (20 atoms, 90 k-points, 211 bands, k·p interpolation between the k-points, spin-polarised): 4.9 min on 16 vCPUs (Intel Xeon).", "r²SCAN+rVV10 single point with independent-particle optics (20 atoms, 90 k-points, 1 k-point for the optics, 39 empty bands, spin-polarised): 2.5 min on 16 vCPUs (Intel Xeon).", "Together these used 2.2 vCPU-hours."]}}